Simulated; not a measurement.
{"formula": "Tl2Ag2SnTe4", "space_group": "Fmm2", "property": "electric field gradients and quadrupole couplings", "method": {"name": "r²SCAN+rVV10", "program": "dft", "known_error": "In our tests on 74 crystals, 83 quadrupole couplings of various elements lay typically 10% from the measured ones, and within 25% four times in five, though small ones can be far off."}, "notes": ["The gradients are for atoms at rest. Vzz is the tensor's principal value of largest size. A site's number counts its element's sites in the structure's order.", "Spin–orbit coupling is left out, which can move the gradients at and beside Tl, Sn and Te. In our tests it moved some heavy elements' by next to nothing, and Bi's in Bi₂Se₃ by over half.", "We haven't compared a gradient at Tl with measurement, so the known error doesn't cover it.", "The remaining notes are on the crystal's structure and ground state.", "r²SCAN+rVV10 puts Cu's and Ag's filled d levels too high, so such a compound's gap is typically 0.6 to 1.1 eV too narrow, and can close."], "structure": {"cell": {"a": 11.859, "b": 12.409, "c": 7.504}, "sites": [["Tl", "8b", 0.25, 0.25, 0], ["Ag", "8c", 0, 0.1136, 0.099], ["Sn", "4a", 0, 0, 0.5185], ["Te", "8c", 0, 0.1759, 0.7465], ["Te", "8d", 0.1819, 0, 0.2827]], "relaxed_in": "r²SCAN+rVV10", "starting_structure": "a calculated one, made by putting other elements into a structure from the Materials Project or the Crystallography Open Database and relaxing it with the learned potential PET-OMat"}, "values": {"sites": {"Tl": {"Vzz_1e21_V_per_m2": -4.67, "asymmetry": 0.79}, "Ag": {"Vzz_1e21_V_per_m2": -2.9, "asymmetry": 0.01, "Vzz_axis": "at 33° to its shortest bond (to Te)"}, "Sn": {"Vzz_1e21_V_per_m2": -1.25, "asymmetry": 0.65}, "Te1": {"Vzz_1e21_V_per_m2": 39.5, "asymmetry": 0.58}, "Te2": {"Vzz_1e21_V_per_m2": 36.8, "asymmetry": 0.2}}}, "ground_state": {"method": "r²SCAN+rVV10", "program": "dft", "energy_above_hull_meV_per_atom": 5, "magnetic_order": "none"}, "notes_on_the_results": {"notes": ["Among the atoms of Ag, Vzz lies along 2 different directions.", "By Löwdin's projections, Ag's d orbitals hold 9.88 electrons, and dxy + dx²−y² − (dxz + dyz)/2 − dz² is +0.01, with z along the axis of Vzz. These counts move charge from anions to cations, so they compare only between sites with like neighbours, and to about 0.03 electron. A positive imbalance makes Vzz more positive, but uneven p orbitals, which aren't counted, often outweigh it."]}, "run_times": {"this_property": ["r²SCAN+rVV10 single point with electric field gradients (9 atoms, 189 k-points): 74 s on 4 vCPUs (Intel Xeon).", "r²SCAN+rVV10 single point (9 atoms, 189 k-points): 1.8 min on 4 vCPUs (Intel Xeon).", "Together these used 12 vCPU-minutes."]}}